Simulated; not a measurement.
{"formula": "Na3U2VSe6", "space_group": "C2/m", "property": "band gap", "method": {"name": "HSE06, without phonons or spin–orbit coupling", "program": "dft", "known_error": "We have no test on such magnets, and in our tests on four magnetic dioxides of actinides HSE06 missed the measured gap by 0.3 eV on average."}, "notes": ["The least direct gap is taken within one spin.", "HSE06's band edges were sought on its k-mesh, at points where the ground state's bands lie at or near their edges, and where its own levels pointed to a narrower gap. So a place that symmetry doesn't fix is usually taken from those bands, and is only rough.", "HSE06 can open a false gap in a magnetic chalcogenide, pnictide or intermetallic compound of V, Cr, Fe, Co or Ni that is really a metal, or make a real gap far too wide: in one of our tests three times the measured one.", "Spin–orbit coupling, which is left out, splits a partly filled f shell, and may change this gap markedly.", "Coordinates of k are in the reciprocal axes of the conventional cell.", "The remaining notes are on the crystal's structure and ground state.", "A partly filled 5f shell has several states in r²SCAN, and a calculation can end in one that is up to 0.1 eV per atom above the lowest, with another gap and another ranking of the magnetic orders.", "The ground state's moments on uranium are the spins alone, without the orbital moments that spin–orbit coupling brings. The real moments on uranium, and their order, may be quite different, or they may vanish.", "r²SCAN puts the filled 5f levels of uranium too high and the empty ones too low, so the real gap may be much wider than r²SCAN's.", "r²SCAN can choose the wrong magnetic order, or give one to a crystal that really has none."], "caution": "Some of these results are doubtful; see the notes after them.", "values": {"band_gap_eV": 0.69, "gap_type": "indirect", "valence_top_at": "zone-boundary point k = (0, 1, 0.5)", "conduction_bottom_at": "zone-boundary point k = (0.5, 0.5, −0.5)", "least_direct_gap_eV": 0.79, "band_gap_with_spin_orbit_eV": null}, "structure": {"cell": {"a": 7.135, "b": 12.148, "c": 7.348, "beta": 108.95}, "sites": [["Na", "2a", 0, 0, 0], ["Na", "4g", 0, 0.3324, 0], ["U", "4h", 0, 0.1681, 0.5], ["V", "2d", 0, 0.5, 0.5], ["Se", "4i", 0.2578, 0, 0.7238], ["Se", "8j", 0.2341, 0.3411, 0.7304]], "relaxed_in": "r²SCAN", "starting_structure": "a calculated one from the Alexandria database"}, "ground_state": {"method": "r²SCAN", "program": "dft", "energy_above_hull_meV_per_atom": 12, "band_gap_eV": 0.24, "band_gap_with_spin_orbit_eV": 0.29, "magnetic_order": "ferromagnetic", "kind_of_order_is_decided_in_this_method": false}, "notes_on_the_results": {"notes": ["Both edges belong to the majority spin.", "HSE06's state is the lower of two that were found with the d or f orbitals filled differently, by 3 meV per atom.", "HSE06 with spin–orbit coupling isn't set up here for magnets. The change that the coupling makes in r²SCAN would leave a gap of 0.74 eV, but what it does to this partly filled shell there needn't hold in HSE06.", "The remaining notes are on the crystal's structure and ground state.", "The magnetic order is undecided, since the lowest states are too close to rank with confidence."]}, "run_times": {"this_property": ["HSE06 single point with band energies, 4 runs (12 atoms, 3×3×3 k-mesh, spin-polarised): from 12 min (bands at 7 k-points) to 74 min (bands at 17 k-points) on 16 vCPUs (Intel Xeon), summing to 3.1 h.", "PBEsol+U single point, 2 runs (12 atoms, 8 k-points, spin-polarised): 24 to 61 s each on 4 vCPUs (Intel Xeon).", "PBEsol+U search for the lowest filling of the orbitals (12 atoms, 8 k-points, spin-polarised, light settings): 11 min on 4 vCPUs (Intel Xeon).", "Together these used 51 vCPU-hours."]}}